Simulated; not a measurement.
{"formula": "C10H20CdN10O10", "space_group": "P-1", "property": "refractive index and optical absorption", "method": {"name": "r²SCAN+rVV10 by independent particles, moved to HSE06's gap, without excitons, local fields, phonons or spin–orbit coupling", "program": "dft", "known_error": "In our tests on three crystals of molecules or rare-gas atoms the refractive index was 6 to 9% too high, partly because their relaxed cells are denser than the measured ones."}, "notes": ["Local fields, which are strong in a molecule or a molecular ion, would lower the index most along its bonds, and can halve the birefringence, though they hardly changed a carbonate's.", "The onsets rest on HSE06's gap, which is too narrow in such crystals, and leave out excitons, which lower a real edge and so take back much of that error, or reverse it. In our two tests, that gap lay 0.3 and 0.4 eV above the measured edge of absorption.", "Coordinates of k are in the reciprocal axes of the conventional cell.", "The remaining notes are on the crystal's structure and ground state.", "In a crystal of molecules, the gap in r²SCAN+rVV10 was typically 35 to 45% narrower than by G₀W₀ in our tests."], "caution": "Some of these results are doubtful; see the notes after them.", "structure": {"cell": {"a": 6.579, "b": 8.61, "c": 8.963, "alpha": 87.28, "beta": 66.52, "gamma": 88.93}, "sites": [["Cd", "1a", 0, 0, 0], ["C", "2i", 0.2324, 0.6383, 0.4889], ["C", "2i", 0.2448, 0.4798, 0.5208], ["C", "2i", 0.3172, 0.7032, 0.3265], ["C", "2i", 0.3406, 0.2097, 0.4357], ["C", "2i", 0.4101, 0.4318, 0.2415], ["O", "2i", 0.0351, 0.9994, 0.7367], ["O", "2i", 0.1028, 0.2582, 0.957], ["O", "2i", 0.3209, 0.8422, 0.2836], ["O", "2i", 0.3627, 0.949, 0.918], ["O", "2i", 0.4835, 0.3442, 0.1265], ["N", "2i", 0.0889, 0.5915, 0.7471], ["N", "2i", 0.1329, 0.7041, 0.6347], ["N", "2i", 0.1555, 0.4512, 0.6818], ["N", "2i", 0.3357, 0.3765, 0.3999], ["N", "2i", 0.4011, 0.5899, 0.2132], ["H", "2i", 0.0375, 0.3273, 0.0485], ["H", "2i", 0.0636, 0.894, 0.692], ["H", "2i", 0.0932, 0.9557, 0.2778], ["H", "2i", 0.1139, 0.3169, 0.8573], ["H", "2i", 0.2273, 0.1496, 0.3964], ["H", "2i", 0.2872, 0.1903, 0.5663], ["H", "2i", 0.4323, 0.8471, 0.8913], ["H", "2i", 0.4729, 0.0291, 0.8625], ["H", "2i", 0.459, 0.6239, 0.092], ["H", "2i", 0.5077, 0.165, 0.3732]], "relaxed_in": "r²SCAN+rVV10", "starting_structure": "a measured one from the Crystallography Open Database"}, "values": {"refractive_index_at_long_wavelengths": 1.69, "electronic_permittivity": 2.87, "refractive_index_at_589_nm": 1.73, "refractive_index_at_589_nm_by_polarisation": {"at 7° from a": 1.48, "at 23° from b": 1.82, "at 32° from c": 1.86}, "birefringence_at_long_wavelengths": 0.331, "birefringence_at_589_nm": 0.375, "abbe_number": 26, "onset_of_direct_absorption_at_1_per_μm_eV": 4.46, "onset_above_band_gap_eV": 0.04, "onset_of_direct_absorption_at_10_per_μm_eV": 4.61, "direct_absorption_at_589_nm_per_μm": 0, "efficiency_of_an_ideal_solar_cell_0.5_μm_thick_by_direct_absorption_percent": 0.0}, "ground_state": {"method": "r²SCAN+rVV10", "program": "dft", "energy_above_hull_meV_per_atom": 149, "magnetic_order": "none"}, "notes_on_the_results": {"notes": ["Every transition is moved up by 0.84 eV, which makes the least direct gap 4.46 eV, as in HSE06. The band gap in HSE06 is 4.42 eV, and without phonons nothing is absorbed between the two.", "The transition across r²SCAN+rVV10's least direct gap, at a point near k = (0.19, 0.11, 0.12), is weak: its Kane energy 2|p|²/m is 0.14 eV, as a mean over polarisations. The first transition at that point whose mean Kane energy is 1 eV or more lies 1.55 eV higher.", "Some polarisation reaches 1 per μm at 4.46 eV, but from 5.15 to 5.38 eV none does, and only at 5.66 eV do they all. The first polarisation lies at 44° from c and the last at 13° from a, 83° apart. In between, the strongest absorption falls back to 0.00 per μm, at 5.22 eV.", "Up to 11 eV, the mean ε₂, smoothed by 0.1 eV, has peaks of 3.6 at 4.8 eV, 5.4 at 6.1 eV, 1.9 at 7.9 eV and 1.1 at 9.1 eV.", "A weaker band lies below the main absorption, and the onset at 1 per μm may be either's.", "The remaining notes are on the crystal's structure and ground state.", "Its volume ends 5% smaller than in the measured structure from which it began. The calculation leaves out thermal and zero-point expansion."]}, "run_times": {"this_property": ["HSE06 single point with band energies (51 atoms, 12 k-points, bands at 7 k-points): 28 s on 16 vCPUs (AMD EPYC).", "r²SCAN+rVV10 single point with independent-particle optics (51 atoms, 48 k-points, 24-point k-mesh for the optics, 212 bands, k·p interpolation between the k-points): 59 s on 16 vCPUs (AMD EPYC).", "r²SCAN+rVV10 single point with independent-particle optics (51 atoms, 48 k-points, 1 k-point for the optics, 75 empty bands): 37 s on 16 vCPUs (AMD EPYC).", "Together these used 33 vCPU-minutes."]}}